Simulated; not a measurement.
{"formula": "Li3Sc2NpS6", "space_group": "C2/m", "property": "band gap", "method": {"name": "HSE06, without phonons or spin–orbit coupling", "program": "dft", "known_error": "We have no test on such magnets, and in our tests on four magnetic dioxides of actinides HSE06 missed the measured gap by 0.3 eV on average."}, "notes": ["Whether the gap is direct is judged in the zone of the magnetic cell, which is twice as large as the crystal's primitive cell and folds its bands.", "Spin–orbit coupling, which is left out, splits a partly filled f shell, and may change this gap markedly.", "The remaining notes are on the crystal's structure and ground state.", "A partly filled 5f shell has several states in r²SCAN, and a calculation can end in one that is up to 0.1 eV per atom above the lowest, with another gap and another ranking of the magnetic orders.", "The ground state's moments on neptunium are the spins alone, without the orbital moments that spin–orbit coupling brings. The real moments on neptunium, and their order, may be quite different, or they may vanish.", "r²SCAN puts the filled 5f levels of neptunium too high and the empty ones too low, so the real gap may be much wider than r²SCAN's.", "r²SCAN can choose the wrong magnetic order, or give one to a crystal that really has none."], "structure": {"cell": {"a": 6.601, "b": 11.434, "c": 6.496, "beta": 109.67}, "sites": [["Li", "2a", 0, 0, 0], ["Li", "4g", 0, 0.3282, 0], ["Sc", "4h", 0, 0.1661, 0.5], ["Np", "2d", 0, 0.5, 0.5], ["S", "4i", 0.229, 0, 0.7459], ["S", "8j", 0.2431, 0.1761, 0.2572]], "relaxed_in": "r²SCAN", "starting_structure": "a calculated one from the Alexandria database"}, "values": {"band_gap_eV": 1.55, "gap_type": "indirect, but nearly direct", "least_direct_gap_eV": 1.57, "band_gap_with_spin_orbit_eV": null}, "ground_state": {"method": "r²SCAN", "program": "dft", "energy_above_hull_meV_per_atom": 26, "band_gap_eV": 0.65, "band_gap_with_spin_orbit_eV": 0.61, "magnetic_order": "antiferromagnetic"}, "notes_on_the_results": {"notes": ["HSE06 with spin–orbit coupling isn't set up here for magnets. The change that the coupling makes in r²SCAN would leave a gap of 1.51 eV, but what it does to this partly filled shell there needn't hold in HSE06."]}, "run_times": {"this_property": ["HSE06 single point with band energies, 2 runs (24 atoms, 18 k-points, bands at 7 k-points, spin-polarised): 29 min to 1.9 h each on 16 vCPUs (Intel Xeon).", "PBEsol+U single point, 2 runs (24 atoms, 8 k-points, spin-polarised): 16 s to 3.5 min each on 4 vCPUs (Intel Xeon).", "PBEsol+U search for the lowest filling of the orbitals (24 atoms, 8 k-points, spin-polarised, light settings): 2.3 min on 4 vCPUs (Intel Xeon).", "Together these used 38 vCPU-hours."]}}